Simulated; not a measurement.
{"formula": "Sr3Pd4In4", "space_group": "I-43m", "property": "optical response and colour of a metal", "method": {"name": "r²SCAN", "program": "dft", "known_error": "In our tests on 21 metals, its reflectance near 633 nm missed the measured one by 4 percentage points in the median, but by 19 to 28 in copper, TiN and AuAl₂, and in an earlier test by 38 in VN."}, "notes": ["The spectrum is that of independent particles, without local fields or spin–orbit coupling. The free electrons' damping isn't calculated, but taken as 0.1 eV. The transitions between bands are smeared by 0.1 eV, and their lifetimes, which would smooth peaks and dips, are left out.", "A reflectance is a flat surface's at normal incidence, and the colour is that of its mirror reflection in daylight. They and ε are means over polarisations. The film is free-standing and has that mean ε, and the sunlight is AM1.5G. The sphere is far smaller than the wavelength, and a value for a range is a mean over photon energy. The dip is the lowest clear local minimum from 390 to 750 nm, and its place is only rough.", "The lowest plasmon is taken as the first energy at which ε₁ rises through zero with an ε₂ under 2, or under 5 if that zero is sharp. The strongest peak of energy loss can lie far higher. Over 8 eV ε₁ often grazes zero, so the plasmon can be many eV wide, and another zero could have counted. Its energy hasn't been tested against measurement."], "structure": {"cell": {"a": 8.245}, "sites": [["Sr", "6b", 0, 0.5, 0.5], ["Pd", "8c", 0.1249, 0.1249, 0.1249], ["In", "8c", 0.3066, 0.3066, 0.3066]], "relaxed_in": "r²SCAN", "starting_structure": "a calculated one from the Alexandria database"}, "values": {"unscreened_plasma_energy_of_free_electrons_eV": 2.78, "lowest_plasmon_eV": 9.41, "interband_onset_eV": null, "reflectance_percent": {"450 nm": 49, "550 nm": 44, "633 nm": 56, "650 nm": 61}, "permittivity_at_633_nm": {"ε1": -5.0, "ε2": 6.8}, "dip_in_reflectance": {"wavelength_nm": 570, "reflectance_percent": 42}, "interband_ε2": {"0.5 eV": 93, "0.75 eV": 89, "1 eV": 42, "1.25 eV": 30, "1.5 eV": 13, "2 eV": 6.8, "3 eV": 6.9, "5 eV": 4.1}, "plasmonic_quality_−ε1/ε2_at_633_nm": 0.73, "colour_CIELAB": {"L*": 74, "a*": 2, "b*": -3, "C*": 4}, "sunlight_absorbed_by_an_opaque_piece_percent": 36, "daylight_through_a_10_nm_film_percent": 41, "absorption_of_a_small_sphere_in_water_um2_per_um3": {"400 to 700 nm": 31, "700 to 1350 nm": 5.0}, "mean_interband_ε2_from_800_to_2500_nm": 52}, "ground_state": {"method": "r²SCAN", "program": "dft", "energy_above_hull_meV_per_atom": 55, "magnetic_order": "none"}, "notes_on_the_results": {"notes": ["The mean ε₁ first rises through zero at 0.27 eV, but with an ε₂ of 104 that is too damped to count as a plasmon. The lowest zero that is sharp, or has little loss, is the plasmon at 9.41 eV.", "Up to 8 eV, the mean ε₂ of the transitions between bands has local peaks of 102 at 0.6 eV, 12 at 2.4 eV and 6.8 at 4.4 eV. It is already over 1 at 0.3 eV, the lowest energy that is looked at, so no onset is given. A clear window, in which it stays under 1 just above the plasmon, is looked for only where the plasmon lies under 5 eV.", "Between 0.5 and 5 eV, a small sphere of it in water absorbs with its most prominent peak at 2.00 eV, where its cross-section for each volume is 31 μm² per μm³ and ε is −3.9 + 6.9i. By 5 eV that cross-section has risen further, to 105. The sphere's plasmon needs ε₁ near −3.5 and a small ε₂.", "The remaining notes are on the crystal's structure and ground state.", "Another structure of this formula, one from Alexandria in space group Immm, lies 42 meV per atom below the crystal."]}, "run_times": {"this_property": ["r²SCAN single point with independent-particle optics (11 atoms, 6×6×6 k-mesh, 191 bands, k·p interpolation between the k-points): 2.9 min on 4 vCPUs (Intel Xeon)."]}}